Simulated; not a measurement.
{"series": "GaN with n Y on cation sites, in a cell of 48 formula units, as a film at +1% strain", "what_changes": "the number n", "about": "These values are gathered from the members' own records, and the series may have further members that aren't given here. A pair of members is compared in the methods that have both. The methods disagree on it if two put it in opposite orders, each by more than any stated margin, and it's otherwise too close to tell if one is within that margin. Signs are counted likewise. A percentage is null where the mean size is within the margin. Agreement between methods doesn't show that they're right.", "quantities": [{"quantity": "the wurtzite phase's gap, in eV", "methods_and_checks": ["DFT, from structures that the learned potential PET-MAD proposed. Each semilocal functional has its own relaxations, and any other method is a single point on those of r²SCAN+rVV10. A film is a bulk cell, strained from its own composition's stress-free wurtzite phase. The gap counts a defect's level. The nearest checks against measurements follow. The HSE06 gap, against AlScN, AlBN, AlYN and ZnMgO films: 12% off on 13 values (mark 10%); the changes are 39% off; 7 of 8 go the right way. This missed our marks."], "members": [{"member": "n = 0 (Ga48N48)", "r²SCAN+rVV10": 2.26, "r²SCAN": 2.26, "PBEsol": 1.79, "LDA": 2.04, "HSE06": 3.15, "G₀W₀@r²SCAN": 3.46}, {"member": "n = 4 (Ga44Y4N48)", "r²SCAN+rVV10": 2.2, "r²SCAN": 2.2, "PBEsol": 1.76, "LDA": 1.98, "HSE06": 3.06}, {"member": "n = 8 (Ga40Y8N48)", "r²SCAN+rVV10": 2.19, "r²SCAN": 2.19, "PBEsol": 1.76, "LDA": 1.96, "HSE06": 3.01}, {"member": "n = 16 (Ga32Y16N48)", "r²SCAN+rVV10": 2.17, "r²SCAN": 2.18, "PBEsol": 1.76, "LDA": 1.92, "HSE06": 2.94}], "agreement": {"margin": 0.03, "all methods": {"on_each_member's_sign": {"agree": 4, "disagree": 0}, "on_each_pair's_order": {"agree": 0, "disagree": 0, "too_close_to_tell": 6}}, "r²SCAN against r²SCAN+rVV10": {"on_each_member's_sign": {"agree": 4, "disagree": 0}, "on_each_pair's_order": {"agree": 3, "disagree": 0, "too_close_to_tell": 3}, "mean_difference": 0.0025, "mean_absolute_difference_as_percent_of_the_mean_size": 0.1, "mean_absolute_difference_in_changes_between_members_as_percent_of_their_mean_size": 10.7}, "PBEsol against r²SCAN+rVV10": {"on_each_member's_sign": {"agree": 4, "disagree": 0}, "on_each_pair's_order": {"agree": 0, "disagree": 0, "too_close_to_tell": 6}, "mean_difference": -0.437, "mean_absolute_difference_as_percent_of_the_mean_size": 19.8, "mean_absolute_difference_in_changes_between_members_as_percent_of_their_mean_size": 67.9}, "LDA against r²SCAN+rVV10": {"on_each_member's_sign": {"agree": 4, "disagree": 0}, "on_each_pair's_order": {"agree": 3, "disagree": 0, "too_close_to_tell": 3}, "mean_difference": -0.23, "mean_absolute_difference_as_percent_of_the_mean_size": 10.4, "mean_absolute_difference_in_changes_between_members_as_percent_of_their_mean_size": 35.7}, "HSE06 against r²SCAN+rVV10": {"on_each_member's_sign": {"agree": 4, "disagree": 0}, "on_each_pair's_order": {"agree": 3, "disagree": 0, "too_close_to_tell": 3}, "mean_difference": 0.835, "mean_absolute_difference_as_percent_of_the_mean_size": 37.9, "mean_absolute_difference_in_changes_between_members_as_percent_of_their_mean_size": 142.9}}}, {"quantity": "the barrier to uniform reversal by the layered hexagonal structure, in meV per formula unit", "methods_and_checks": ["DFT, from structures that the learned potential PET-MAD proposed. Each semilocal functional has its own relaxations, and any other method is a single point on those of r²SCAN+rVV10. A film is a bulk cell, strained from its own composition's stress-free wurtzite phase. A barrier is its top over the starting state, so it leaves out the larger climb from any lower structure on the way. Barriers have no measured values. The nearest checks against measurements follow, for r²SCAN+rVV10. The steepest slope of a uniform reversal's energy against its polarisation, in stress-free cells, against alloy films' coercive fields: 4.0 times as large on 9 values (mark 50%). This missed our marks. In clamped AlScN it's 6 times. Films switch by nuclei and moving walls. That slope's relative changes, against those of coercive fields: the changes are 39% off; 12 of 14 go the right way. This met our marks."], "members": [{"member": "n = 0 (Ga48N48)", "r²SCAN+rVV10": 534.7, "r²SCAN": 530.5, "PBEsol": 509.9, "LDA": 534.3, "HSE06": 536.4, "RPA@r²SCAN": 544.1}, {"member": "n = 4 (Ga44Y4N48)", "r²SCAN+rVV10": 461.3, "r²SCAN": 457.5, "PBEsol": 436.3, "LDA": 457.4, "HSE06": 463.0}, {"member": "n = 8 (Ga40Y8N48)", "r²SCAN+rVV10": 402.8, "r²SCAN": 400.0, "PBEsol": 377.2, "LDA": 395.6, "HSE06": 404.8}, {"member": "n = 16 (Ga32Y16N48)", "r²SCAN+rVV10": 288.8, "r²SCAN": 288.0, "PBEsol": 267.3, "LDA": 280.0, "HSE06": 290.1}], "agreement": {"margin": 2.0, "all methods": {"on_each_member's_sign": {"agree": 4, "disagree": 0}, "on_each_pair's_order": {"agree": 6, "disagree": 0}}, "r²SCAN against r²SCAN+rVV10": {"on_each_member's_sign": {"agree": 4, "disagree": 0}, "on_each_pair's_order": {"agree": 6, "disagree": 0}, "mean_difference": -2.9, "mean_absolute_difference_as_percent_of_the_mean_size": 0.7, "mean_absolute_difference_in_changes_between_members_as_percent_of_their_mean_size": 1.4}, "PBEsol against r²SCAN+rVV10": {"on_each_member's_sign": {"agree": 4, "disagree": 0}, "on_each_pair's_order": {"agree": 6, "disagree": 0}, "mean_difference": -24.2, "mean_absolute_difference_as_percent_of_the_mean_size": 5.7, "mean_absolute_difference_in_changes_between_members_as_percent_of_their_mean_size": 1.6}, "LDA against r²SCAN+rVV10": {"on_each_member's_sign": {"agree": 4, "disagree": 0}, "on_each_pair's_order": {"agree": 6, "disagree": 0}, "mean_difference": -5.08, "mean_absolute_difference_as_percent_of_the_mean_size": 1.2, "mean_absolute_difference_in_changes_between_members_as_percent_of_their_mean_size": 3.6}, "HSE06 against r²SCAN+rVV10": {"on_each_member's_sign": {"agree": 4, "disagree": 0}, "on_each_pair's_order": {"agree": 6, "disagree": 0}, "mean_difference": 1.67, "mean_absolute_difference_as_percent_of_the_mean_size": 0.4, "mean_absolute_difference_in_changes_between_members_as_percent_of_their_mean_size": 0.3}}}, {"quantity": "the barrier on the lowest free path found, in meV per formula unit", "methods_and_checks": ["DFT, from structures that the learned potential PET-MAD proposed. Each semilocal functional has its own relaxations, and any other method is a single point on those of r²SCAN+rVV10. A film is a bulk cell, strained from its own composition's stress-free wurtzite phase. A barrier is its top over the starting state, so it leaves out the larger climb from any lower structure on the way. On a free path the rows of atoms needn't reverse in step, so its barrier depends on the cell's size. The main method is r²SCAN+rVV10. The other methods have only the saddle that is highest in the main one. Barriers have no measured values. The nearest checks against measurements follow, for r²SCAN+rVV10. The steepest slope of a uniform reversal's energy against its polarisation, in stress-free cells, against alloy films' coercive fields: 4.0 times as large on 9 values (mark 50%). This missed our marks. In clamped AlScN it's 6 times. Films switch by nuclei and moving walls. That slope's relative changes, against those of coercive fields: the changes are 39% off; 12 of 14 go the right way. This met our marks."], "members": [{"member": "n = 0 (Ga48N48)", "r²SCAN+rVV10": 121.4, "r²SCAN": 115.4, "PBEsol": 113.9, "LDA": 121.6, "HSE06": 113.6}, {"member": "n = 4 (Ga44Y4N48)", "r²SCAN+rVV10": 96.0, "r²SCAN": 90.6, "PBEsol": 90.4, "LDA": 96.5, "HSE06": 88.9}, {"member": "n = 8 (Ga40Y8N48)", "r²SCAN+rVV10": 86.3, "r²SCAN": 81.8, "PBEsol": 81.7, "LDA": 86.9, "HSE06": 80.9}, {"member": "n = 16 (Ga32Y16N48)", "r²SCAN+rVV10": 51.7, "r²SCAN": 48.9, "PBEsol": 48.9, "LDA": 52.0, "HSE06": 48.4}], "agreement": {"margin": 2.0, "all methods": {"on_each_member's_sign": {"agree": 4, "disagree": 0}, "on_each_pair's_order": {"agree": 6, "disagree": 0}}, "r²SCAN against r²SCAN+rVV10": {"on_each_member's_sign": {"agree": 4, "disagree": 0}, "on_each_pair's_order": {"agree": 6, "disagree": 0}, "mean_difference": -4.68, "mean_absolute_difference_as_percent_of_the_mean_size": 5.3, "mean_absolute_difference_in_changes_between_members_as_percent_of_their_mean_size": 4.8}, "PBEsol against r²SCAN+rVV10": {"on_each_member's_sign": {"agree": 4, "disagree": 0}, "on_each_pair's_order": {"agree": 6, "disagree": 0}, "mean_difference": -5.12, "mean_absolute_difference_as_percent_of_the_mean_size": 5.8, "mean_absolute_difference_in_changes_between_members_as_percent_of_their_mean_size": 6.9}, "LDA against r²SCAN+rVV10": {"on_each_member's_sign": {"agree": 4, "disagree": 0}, "on_each_pair's_order": {"agree": 6, "disagree": 0}, "mean_difference": 0.4, "mean_absolute_difference_as_percent_of_the_mean_size": 0.5, "mean_absolute_difference_in_changes_between_members_as_percent_of_their_mean_size": 0.6}, "HSE06 against r²SCAN+rVV10": {"on_each_member's_sign": {"agree": 4, "disagree": 0}, "on_each_pair's_order": {"agree": 6, "disagree": 0}, "mean_difference": -5.9, "mean_absolute_difference_as_percent_of_the_mean_size": 6.6, "mean_absolute_difference_in_changes_between_members_as_percent_of_their_mean_size": 6.9}}}, {"quantity": "the polarisation that reverses by the layered hexagonal structure, in μC/cm²", "methods_and_checks": ["DFT, from structures that the learned potential PET-MAD proposed. Each semilocal functional has its own relaxations, and any other method is a single point on those of r²SCAN+rVV10. A film is a bulk cell, strained from its own composition's stress-free wurtzite phase. The nearest checks against measurements follow, for r²SCAN+rVV10. The polarisation, against the remanent one of AlScN, AlBN, AlYN, AlGdN, GaScN and ZnMgO films: 7% off on 15 values (mark 10%); the changes are 37% off; 6 of 6 go the right way. This met our marks."], "members": [{"member": "n = 0 (Ga48N48)", "r²SCAN+rVV10": 130.3, "r²SCAN": 129.8, "PBEsol": 129.9, "LDA": 132.6}, {"member": "n = 4 (Ga44Y4N48)", "r²SCAN+rVV10": 123.0, "r²SCAN": 122.5, "PBEsol": 122.8, "LDA": 125.1}, {"member": "n = 8 (Ga40Y8N48)", "r²SCAN+rVV10": 116.0, "r²SCAN": 115.6, "PBEsol": 115.8, "LDA": 117.9}, {"member": "n = 16 (Ga32Y16N48)", "r²SCAN+rVV10": 100.7, "r²SCAN": 100.8, "PBEsol": 100.6, "LDA": 102.1}], "agreement": {"margin": 0.3, "all methods": {"on_each_member's_sign": {"agree": 4, "disagree": 0}, "on_each_pair's_order": {"agree": 6, "disagree": 0}}, "r²SCAN against r²SCAN+rVV10": {"on_each_member's_sign": {"agree": 4, "disagree": 0}, "on_each_pair's_order": {"agree": 6, "disagree": 0}, "mean_difference": -0.325, "mean_absolute_difference_as_percent_of_the_mean_size": 0.3, "mean_absolute_difference_in_changes_between_members_as_percent_of_their_mean_size": 2.0}, "PBEsol against r²SCAN+rVV10": {"on_each_member's_sign": {"agree": 4, "disagree": 0}, "on_each_pair's_order": {"agree": 6, "disagree": 0}, "mean_difference": -0.225, "mean_absolute_difference_as_percent_of_the_mean_size": 0.2, "mean_absolute_difference_in_changes_between_members_as_percent_of_their_mean_size": 0.9}, "LDA against r²SCAN+rVV10": {"on_each_member's_sign": {"agree": 4, "disagree": 0}, "on_each_pair's_order": {"agree": 6, "disagree": 0}, "mean_difference": 1.92, "mean_absolute_difference_as_percent_of_the_mean_size": 1.6, "mean_absolute_difference_in_changes_between_members_as_percent_of_their_mean_size": 3.0}}}]}